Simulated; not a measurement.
{"formula": "Rb2KZrOF5", "space_group": "I4mm", "property": "spin–orbit splittings at the band edges", "method": {"name": "r²SCAN with spin–orbit coupling", "program": "dft", "known_error": "In our tests on 11 semiconductors with no atom heavier than tellurium, r²SCAN's split-off energies were typically 5% under the measured ones (in Carrier and Wei, arXiv:cond-mat/0403409), while its gaps are usually too narrow, and its spin splittings have had only one test against measurement (Sakano et al., arXiv:1205.3005)."}, "notes": ["The bands, and so the gap, were made self-consistent with spin–orbit coupling, with no atom moved.", "Coordinates of k are in the reciprocal axes of the conventional cell.", "The remaining notes are on the crystal's structure and ground state.", "The gap of a halide in r²SCAN is typically 25 to 35% too narrow, by our tests."], "values": {"r²SCAN_gap_without_the_coupling_eV": 5.32, "r²SCAN_gap_with_the_coupling_eV": 5.32, "valence_top_at": "near k = (0.21, 0.19, 1)", "conduction_bottom_at": "Γ", "valence_spin_splitting_meV": 4, "conduction_spin_splitting_meV": 0, "conduction_spin_splitting_coefficient_α_eV_Å": "under 0.05"}, "structure": {"cell": {"a": 6.44, "c": 9.246}, "sites": [["Rb", "4b", 0, 0.5, 0], ["K", "2a", 0, 0, 0.2339], ["Zr", "2a", 0, 0, 0.7499], ["O", "2a", 0, 0, 0.9513], ["F", "2a", 0, 0, 0.5107], ["F", "8c", 0.2245, 0.2245, 0.7212]], "relaxed_in": "r²SCAN", "starting_structure": "a calculated one from the Materials Project"}, "ground_state": {"method": "r²SCAN", "program": "dft", "energy_above_hull_meV_per_atom": 32, "magnetic_order": "none"}, "notes_on_the_results": {"notes": ["Without the coupling, the valence edge at the zone-boundary point k = (0, 0, 1) has three levels within 156 meV. With it, the second pair of levels there lies 144 meV lower than the first, and the third 169 meV lower. The closest fit to one threefold level has a split-off energy of 35 meV. That doesn't count as a value, since unrelated levels can fit so small an energy by chance.", "Without the coupling, the conduction edge isn't a threefold level that lies clear of the other bands, so it gets no split-off energy.", "Spins at the valence edge: the band's two branches lie 3.6 meV apart. The edge is a valley away from the k-points at which time reversal makes them meet, so it has no linear coefficient.", "Spins at the conduction edge: the band's two branches lie within 1 meV of each other. Near Γ they have no splitting that is linear in k, or one with a coefficient under 0.05 eV Å."]}, "run_times": {"this_property": ["r²SCAN+SOC single point with band energies (10 atoms, 75 k-points, with a search for the band edges over many further k-points): 11 s on 16 vCPUs (AMD EPYC)."]}}